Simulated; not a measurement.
{"formula": "CaSbF5", "space_group": "P2_1/c", "property": "electronic permittivity and Born charges", "method": {"name": "HSE06 perturbation theory, with the ions held, on the structure from r²SCAN", "program": "dft", "known_error": "In our tests of HSE06 on 19 crystals without moments, the electronic permittivity was typically 2% from the measured one, and at worst 35% too low."}, "notes": ["The indices and the reflectance, at normal incidence, hold well below the gap and above the vibrations, and the polarisability is by Clausius and Mossotti's relation. A single permittivity is a mean over directions, and the single index and the reflectance follow from the mean electronic permittivity. The principal indices are listed lowest first, and the birefringence is their spread.", "Tensors have x along a and y in the plane of a and b, and a Born tensor is that of the atom at its site's listed position, with a row for each direction of the field. An element's sites are numbered in the structure's order.", "The structure's stability wasn't tested in HSE06.", "The values leave out spin–orbit coupling.", "The remaining notes are on the crystal's structure and ground state.", "The gap of a halide in r²SCAN is typically 25 to 35% too narrow, by our tests."], "caution": "The crystal's structure or ground state is in some doubt; see the notes after the results.", "values": {"electronic_permittivity": 2.47, "refractive_index": 1.57, "principal_refractive_indices": [1.53, 1.589, 1.591], "birefringence": 0.061, "reflectance_below_the_gap": 0.049, "electronic_polarisability_Å3_per_formula_unit": 7.96, "electronic_permittivity_tensor": [[2.53, 0, -0.03], [0, 2.53, 0], [-0.03, 0, 2.35]], "born_charges_e": [{"site": "Ca", "mean": 2.56, "tensor": [[2.56, 0.07, 0.09], [0.08, 2.76, 0.06], [-0.02, -0.05, 2.37]]}, {"site": "Sb", "mean": 3.72, "tensor": [[3.95, 0.02, -0.44], [0, 4.04, -0.05], [-0.31, -0.08, 3.16]]}, {"site": "F1", "mean": -1.3, "tensor": [[-1.29, -0.71, -0.14], [-0.61, -1.57, -0.41], [0, -0.29, -1.04]]}, {"site": "F2", "mean": -1.3, "tensor": [[-1.34, -0.78, -0.06], [-0.68, -1.58, -0.3], [0.06, -0.16, -0.97]]}, {"site": "F3", "mean": -1.12, "tensor": [[-0.92, -0.05, 0.05], [-0.04, -0.82, -0.11], [0.02, -0.14, -1.63]]}, {"site": "F4", "mean": -1.28, "tensor": [[-1.47, -0.84, 0.21], [-0.73, -1.46, 0.13], [0.08, 0.02, -0.9]]}, {"site": "F5", "mean": -1.28, "tensor": [[-1.49, -0.78, 0.29], [-0.7, -1.37, 0.13], [0.16, 0.05, -0.99]]}]}, "structure": {"cell": {"a": 5.989, "b": 10.875, "c": 8.046, "beta": 129.18}, "sites": [["Ca", "4e", -0.0061, 0.0123, 0.2477], ["Sb", "4e", 0.4365, 0.748, 0.6577], ["F", "4e", 0.1459, 0.5989, 0.0607], ["F", "4e", 0.1655, 0.5922, 0.5933], ["F", "4e", 0.1413, 0.7335, 0.3415], ["F", "4e", 0.3889, 0.1156, 0.918], ["F", "4e", 0.4071, 0.1232, 0.4379]], "relaxed_in": "r²SCAN", "starting_structure": "a calculated one from the Alexandria database"}, "ground_state": {"method": "r²SCAN", "program": "dft", "energy_above_hull_meV_per_atom": 14, "magnetic_order": "none"}, "notes_on_the_results": {"notes": ["The remaining notes are on the crystal's structure and ground state.", "The crystal's relaxation moved far from the starting structure.", "Started from a learned potential's guess instead, DFT relaxes the crystal into another form, with space group Cmcm and 13.82 Å³ per atom, which is 3 meV per atom lower."]}, "run_times": {"this_property": ["HSE06 single point (28 atoms, 8 k-points): 26 s on 16 vCPUs (Intel Xeon).", "HSE06 DFPT permittivity and Born charges with their ground state (28 atoms, 8 k-points, further k-points of its own for the field's response): 2.7 min on 16 vCPUs (Intel Xeon).", "Together these used 50 vCPU-minutes."]}}